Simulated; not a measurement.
{"formula": "AgBi2NbO6", "space_group": "P2_1/c", "property": "orbital make-up of the electronic states", "method": {"name": "r²SCAN, with Löwdin's projections of the states", "program": "our DFT code", "known_error": "In our tests on 61 crystals, our DFT code and VASP agreed within 0.05 eV on a centre and 1 point on a share nine times in ten, but another choice of orbitals often changes a share by 10 to 60% of itself, and typically moves a centre by 0.1 eV, or by 0.3 for an early metal's d and 0.7 for a metal's p."}, "notes": ["Our DFT code projects the states on free atoms' orbitals, made orthogonal by Löwdin's method, and our own script averages over energy, so counts and shares are approximate.", "A shell's centre is the mean energy of the middle 80% of its filled states, over all its element's atoms, and its marks are the means around their 10% and 90% points. Its count includes its share of the bonds, so a formally empty shell has one too.", "What a shell has below the lowest energy that is counted, as in the 2s bands of N, O and F, is left out, so its count can be short.", "Energies are from the valence-band top, and states are counted down to −12 eV, or −17 for Bi 6s. A shell may have gaps between its marks, so its centre is a mean and needn't be a level. Weight in a distant band can pull a mark far out, and the centre too.", "The shares of the highest filled and the lowest empty state are means over any states that are degenerate with them. Those within 0.3 eV can differ, since a flatter band nearby can outweigh that state.", "The rest of the states lies in shells that aren't named, such as most elements' outer s, or in no orbital, as between the atoms. Most metals' empty p shells aren't projected on, so their neighbours' counts and shares take in part of that weight.", "These states are calculated without spin–orbit coupling, which would split Bi 6p.", "The remaining notes are on the crystal's structure and ground state.", "r²SCAN puts Cu's and Ag's filled d levels too high, so such a compound's gap is typically 0.8 to 1.5 eV too narrow, and can close.", "With spin–orbit coupling a gap in r²SCAN is usually too narrow, so it needn't be nearer the real one than the gap without."], "caution": "The crystal's structure or ground state is in some doubt; see the notes after the results.", "values": {"filled_shells": {"Ag 4d": {"electrons_per_atom": 9.8, "centre_eV": -2.33, "lower_mark_eV": -3.9, "upper_mark_eV": -0.8}, "Bi 6s": {"electrons_per_atom": 1.7, "centre_eV": -8.43, "lower_mark_eV": -10.2, "upper_mark_eV": -1.2}, "Bi 6p": {"electrons_per_atom": 1.3, "centre_eV": -4.15, "lower_mark_eV": -5.6, "upper_mark_eV": -1.7}, "Nb 4d": {"electrons_per_atom": 2.5, "centre_eV": -4.28, "lower_mark_eV": -6.0, "upper_mark_eV": -1.8}, "O 2p": {"electrons_per_atom": 5.0, "centre_eV": -3.0, "lower_mark_eV": -5.4, "upper_mark_eV": -1.1}}, "shares_within_0.3_eV_of_the_valence_band_top_percent": {"O 2p": 50, "Ag 4d": 36, "Bi 6s": 5, "Nb 4d": 2, "Bi 6p": 1, "the rest": 6}, "shares_within_0.3_eV_of_the_conduction_band_bottom_percent": {"Bi 6p": 31, "Nb 4d": 24, "O 2p": 9, "Ag 4d": 3, "Bi 6s": 2, "the rest": 30}, "shares_of_the_highest_filled_state_percent": {"O 2p": 52, "Ag 4d": 35, "Bi 6s": 6, "Bi 6p": 1, "the rest": 6}, "shares_of_the_lowest_empty_state_percent": {"Bi 6p": 34, "Nb 4d": 22, "O 2p": 5, "Ag 4d": 4, "Bi 6s": 1, "the rest": 34}}, "structure": {"cell": {"a": 5.741, "b": 5.247, "c": 11.189, "beta": 119.11}, "sites": [["Ag", "2a", 0, 0, 0], ["Bi", "4e", 0.2074, 0.047, 0.7185], ["Nb", "2d", 0.5, 0, 0.5], ["O", "4e", 0.1566, 0.1959, 0.4229], ["O", "4e", 0.3021, 0.7653, 0.8663], ["O", "4e", 0.4175, 0.6733, 0.1371]], "relaxed_in": "r²SCAN", "starting_structure": "a calculated one from the Alexandria database"}, "ground_state": {"method": "r²SCAN", "program": "our DFT code", "energy_above_hull_meV_per_atom": 51, "magnetic_order": "none"}, "notes_on_the_results": {"notes": ["The remaining notes are on the crystal's structure and ground state.", "The crystal's relaxation moved far from the starting structure."]}, "run_times": {"this_property": ["Our DFT code, r²SCAN single point with density of states (20 atoms, 75 k-points, 660-point k-mesh for the density of states): 41 s on 16 vCPUs (AMD EPYC)."]}}